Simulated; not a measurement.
{"molecule": "Hf(NHMe)4", "what": "How tetrakis(methylamido)hafnium ionises, takes up an electron and breaks into ions, in the gas", "formula": "C4H16HfN4", "ligands": {"NHMe": "methylamido"}, "about": "Each species is calculated as one molecule in vacuum, in its lowest form found. Molecules are chosen to fill series, and some have never been made.", "series": ["The ions of M(NHMe)4, in the gas", "The ions of HfX4, in the gas", "The ions of HfH₄₋ₙ(NHMe)ₙ, in the gas", "The ions of HfCl₄₋ₙ(NHMe)ₙ, in the gas", "The ions of Hf(NHMe)₄₋ₙ(NMe2)ₙ, in the gas", "The ions of Hf(NHMe)₄₋ₙ(OMe)ₙ, in the gas", "Ions by the loss of NHMe from M(NHMe)4, in the gas", "Ions by the loss of X from HfX4, in the gas"], "method": {"program": "PySCF 2.15.1, with density fitting. Our own code converges most of its orbitals, by direct minimisation, moves the atoms, and does some of its sums in a faster order.", "structures": "Relaxed in ωB97X-D3(BJ) and def2-TZVP (def2-SVP on C and H past 12 atoms), with core potentials beyond Kr, and with diffuse s and p functions for an anion. Differences of its forces gave the harmonic vibrations. Hirshfeld's charges and spins rest on spherical, spin-restricted Hartree–Fock atoms in their ground configurations, with fractional fillings.", "search": "A neutral's shapes, conformers and spins were searched with the learned potential OrbMol-v2, and then with DFT. Each ion was relaxed in its likely spins, first in def2-SVP, from the neutral's structure, from forms that the potential proposed and, with up to 8 atoms, from stretched and bent ones. It's the lowest form that any start reached, even if its bonds changed. Other isomers weren't searched for, and may lie lower.", "energies": "Differences of single points on those structures, with all electrons and scalar relativity (X2C), in x2c-TZVPPall with diffuse s, p and d functions (on H, x2c-TZVPall with a diffuse s). Each electronic state is the lowest found in ωB97X-D3(BJ), and the other methods start from it. Open shells are unrestricted, and so is a singlet where that was found to lower it. The main method is ωB97M-V, whose VV10 term is added after convergence, and B2GP-PLYP is a double hybrid. Each species has the spin that is lowest in ωB97M-V, unless all three other functionals put another lower. PBE0, and r²SCAN more so, tend to spread a hole or an extra electron too widely, which makes such ions too stable. An anion counts only if it holds its electron, in ωB97M-V and at its own structure, since the energy of one that doesn't depends on the basis.", "shared_terms": "Every method's value includes the same spin–orbit shift, from two-component X2C with Boettger's screening, in a split-valence basis, with 30% exact and 70% non-collinear Slater exchange, whose spin part is scaled where a transition metal's spin would otherwise change. In tests that scaling itself lowered a state by up to 0.14 eV (2% of an ionisation energy), and which states had it isn't recorded. The shift can also miss much of a degenerate level's lowering, which matters most in small radicals of heavy metals. Adiabatic values and thresholds are for 0 K, with the same unscaled zero-point energies. Vertical ones have none. An affinity is positive where the anion lies below the neutral.", "neutrals_whose_search_was_refined_in_PBE0-D3(BJ)_in_dft": ["Hf(NHMe)4", "Hf(NHMe)3", "NHMe"]}, "checks_against_measurements": ["On 24 measured vertical ionisation energies of transition metals' compounds (d⁰ and d¹⁰ halides and oxides, metallocenes and two carbonyls), ωB97M-V is off by a mean of 0.22 eV (2.3%), which passes the limit of 5% that was set beforehand, as do its trends. It had no case like this one, so this counts as unchecked.", "On 23 measured adiabatic ionisation energies of transition metals' compounds (small oxides, carbonyls, Cp compounds and three monofluorides), ωB97M-V is off by a mean of 0.22 eV (2.9%), which passes the limit of 5% that was set beforehand, as do its trends. It had no case like this one, so this counts as unchecked.", "On 16 measured thresholds of dissociative ionisation (of halomethanes, three hydrides and three carbonyls), ωB97M-V is off by a mean of 0.25 eV (2.1%), which passes the limit of 3% that was set beforehand, as do its trends. It had no case like this one, so this counts as unchecked.", "Vertical affinities and the other thresholds have no check of their own."], "check_of_the_search": "120 of these molecules, of up to 25 atoms, were drawn at random and calculated again from other starts, with twice the search. Of 63 main-group ones, 59 kept their ionisation energies and adiabatic affinity within 0.05 eV (about 0.5% of an ionisation energy), and in 1 a value changed by over 0.2 eV or only one search found the ion. Of 57 with a transition metal, 54 kept their ionisation energies and adiabatic affinity within 0.05 eV (about 0.5% of an ionisation energy), and in none a value changed by over 0.2 eV or only one search found the ion.", "check_in_a_second_code": "Psi4 1.11 repeated ωB97M-V's single points for 56 small molecules drawn at random, from its own first guess and with no search for the electronic state. Of 99 adiabatic ionisation energies and affinities, 88 agree within 0.02 eV (about 0.2% of an ionisation energy, or 1% of an affinity), and 9 differ by over 0.1 eV. In 8 of those Psi4's total energies are the higher, as they would be if it stopped in a higher state. The median difference is 0.3 meV. ", "ionisation": {"vertical_ionisation_energy": {"eV": {"ωB97M-V": 8.1, "PBE0-D3(BJ)": 7.59, "r²SCAN-D4": 7.28, "B2GP-PLYP-D3(BJ)": 8.06}, "agreement": "They agree on its sign, and span 0.82 eV (10% of ωB97M-V's).", "of_which_eV": {"spin–orbit": -0.03}}, "adiabatic_ionisation_energy": {"eV": {"ωB97M-V": 7.4, "PBE0-D3(BJ)": 7.16, "r²SCAN-D4": 6.99, "B2GP-PLYP-D3(BJ)": 7.34}, "agreement": "They agree on its sign, and span 0.41 eV (6% of ωB97M-V's).", "of_which_eV": {"zero-point": 0.02, "spin–orbit": 0.0}}, "the_ion's_relaxation_from_the_neutral's_structure_in_ωB97M-V_eV": -0.74, "the_orbital_that_is_emptied_in_ωB97M-V": {"percent_on": {"N 2p": 80, "H 1s": 10, "Hf 5d": 6}, "rms_radius_Å": 1.9, "without_that_electron_it_is_a": "doublet"}}, "attachment": {"notes": ["At the neutral's structure, Hf(NHMe)4⁻ isn't bound in these calculations, so no vertical affinity is given.", "No form of Hf(NHMe)4⁻ was found that holds its electron and lies less than 1 eV above Hf(NHMe)4, in ωB97X-D3(BJ) and without zero-point energy."]}, "breaking": {"a_threshold_is": "The least energy that an electron has to bring, for two parts at rest in their lowest forms. An ion can appear later than that, since no barrier or rate of breaking is calculated, and attachment happens only at the molecule's resonances, which aren't calculated either. A negative threshold means that the step gives out energy. To break a bond into neutrals or an ion pair, an electron usually has to excite the molecule first, which can take several eV more than the energy given. Only the breaks that are listed were calculated, and another, such as one within a ligand or the loss of H2 or HX, may need less.", "breaks": [{"parts": [{"species": "Hf(NHMe)3", "name": "tris(methylamido)hafnium", "spins": {"Hf(NHMe)3": "doublet", "Hf(NHMe)3⁺": "singlet", "Hf(NHMe)3⁻": "singlet"}, "in_ωB97M-V_eV": {"adiabatic ionisation energy": 5.41, "adiabatic electron affinity": 0.19}}, {"species": "NHMe", "name": "methylaminyl radical", "spins": {"NHMe": "doublet", "NHMe⁺": "singlet", "NHMe⁻": "singlet"}, "in_ωB97M-V_eV": {"adiabatic ionisation energy, to NHMe⁺ (rearranged)": 5.94, "adiabatic electron affinity": 0.39}, "notes": ["NHMe⁺ has 1 stretched or broken C–H bond (2.00 Å) and 1 new N–H contact at a bonding distance (1.02 Å).", "In the search's def2-SVP, the lowest form with the neutral's bonds is a triplet 3.9 eV higher, which may not be a minimum."]}], "thresholds": [{"bond dissociation energy at 0 K": "Hf(NHMe)4 → Hf(NHMe)3 + NHMe", "eV": {"ωB97M-V": 4.31, "PBE0-D3(BJ)": 4.09, "r²SCAN-D4": 4.01, "B2GP-PLYP-D3(BJ)": 4.32}, "agreement": "They agree on its sign, and span 0.31 eV (7% of ωB97M-V's).", "of_which_eV": {"zero-point": -0.13, "spin–orbit": 0.05}}, {"dissociative ionisation": "e⁻ + Hf(NHMe)4 → Hf(NHMe)3⁺ + NHMe + 2 e⁻", "eV": {"ωB97M-V": 9.73, "PBE0-D3(BJ)": 9.54, "r²SCAN-D4": 9.48, "B2GP-PLYP-D3(BJ)": 9.71}, "agreement": "They agree on its sign, and span 0.25 eV (3% of ωB97M-V's).", "of_which_eV": {"zero-point": -0.05, "spin–orbit": 0.02}, "dissociation_energy_of_Hf(NHMe)4⁺_into_these_in_ωB97M-V_eV": 2.32}, {"dissociative ionisation": "e⁻ + Hf(NHMe)4 → Hf(NHMe)3 + NHMe⁺ (rearranged) + 2 e⁻", "eV": {"ωB97M-V": 10.26, "PBE0-D3(BJ)": 10.18, "r²SCAN-D4": 10.2, "B2GP-PLYP-D3(BJ)": 10.27}, "agreement": "They agree on its sign, and span 0.09 eV (1% of ωB97M-V's).", "of_which_eV": {"zero-point": 0.01, "spin–orbit": 0.05}, "dissociation_energy_of_Hf(NHMe)4⁺_into_these_in_ωB97M-V_eV": 2.85}, {"dissociative attachment": "e⁻ + Hf(NHMe)4 → Hf(NHMe)3⁻ + NHMe", "eV": {"ωB97M-V": 4.12, "PBE0-D3(BJ)": 3.95, "r²SCAN-D4": 3.92, "B2GP-PLYP-D3(BJ)": 4.07}, "agreement": "They agree on its sign, and span 0.20 eV (5% of ωB97M-V's).", "of_which_eV": {"zero-point": -0.21, "spin–orbit": 0.04}}, {"dissociative attachment": "e⁻ + Hf(NHMe)4 → Hf(NHMe)3 + NHMe⁻", "eV": {"ωB97M-V": 3.93, "PBE0-D3(BJ)": 3.82, "r²SCAN-D4": 3.76, "B2GP-PLYP-D3(BJ)": 3.96}, "agreement": "They agree on its sign, and span 0.20 eV (5% of ωB97M-V's).", "of_which_eV": {"zero-point": -0.19, "spin–orbit": 0.05}}, {"ion pair": "e⁻ + Hf(NHMe)4 → Hf(NHMe)3⁺ + NHMe⁻ + e⁻", "eV": {"ωB97M-V": 9.34, "PBE0-D3(BJ)": 9.27, "r²SCAN-D4": 9.22, "B2GP-PLYP-D3(BJ)": 9.35}, "agreement": "They agree on its sign, and span 0.13 eV (1% of ωB97M-V's).", "of_which_eV": {"zero-point": -0.1, "spin–orbit": 0.02}}]}], "notes": ["In ωB97M-V the lowest dissociative ionisation here is e⁻ + Hf(NHMe)4 → Hf(NHMe)3⁺ + NHMe + 2 e⁻, at 9.73 eV. It's the lowest in the other methods too.", "In ωB97M-V the lowest dissociative attachment here is e⁻ + Hf(NHMe)4 → Hf(NHMe)3 + NHMe⁻, at 3.93 eV. It's the lowest in the other methods too."]}, "structures": [{"species": "Hf(NHMe)4", "spin": "singlet", "in_ωB97X-D3(BJ)": {"parts": [{"part": "Hf", "count": 1, "Hirshfeld_charge_e": 0.73}, {"part": "NHMe", "count": 3, "distances_Å": {"Hf–N": 2.053}, "Hirshfeld_charge_e": -0.19}, {"part": "NHMe", "count": 1, "distances_Å": {"Hf–N": 2.042}, "Hirshfeld_charge_e": -0.16}], "angles_degrees": {"N–Hf–N": [107, 108, 111, 112]}, "zero_point_energy_eV": 5.823, "atoms_Å": "Hf 0.000 0.000 0.000; C -0.872 -0.404 2.979; N -0.504 0.524 1.920; H -0.218 -0.321 3.867; H -0.781 -1.442 2.615; H -1.917 -0.280 3.318; H -0.589 1.486 2.223; C -1.787 1.979 -1.335; N -0.388 1.587 -1.225; H -2.188 1.877 -2.361; H -1.977 3.014 -0.996; H -2.408 1.325 -0.691; H 0.221 2.160 -1.792; C 2.611 -1.335 -1.025; N 1.989 -0.492 -0.013; H 3.015 -2.278 -0.609; H 1.862 -1.619 -1.784; H 3.434 -0.827 -1.561; H 2.641 -0.242 0.718; C -0.764 -2.980 -0.052; N -1.041 -1.664 -0.613; H -1.615 -3.397 0.519; H 0.088 -2.914 0.648; H -0.478 -3.722 -0.820; H -1.778 -1.702 -1.304"}}, {"species": "Hf(NHMe)4⁺", "spin": "doublet", "⟨S²⟩_in_ωB97M-V": 0.76, "starts_relaxed": {"by the learned potential": 34, "by DFT": 3}, "in_ωB97X-D3(BJ)": {"parts": [{"part": "Hf", "count": 1, "Hirshfeld_charge_e": 0.78, "Hirshfeld_spin": -0.01}, {"part": "NHMe", "count": 2, "distances_Å": {"Hf–N": 2.003}, "Hirshfeld_charge_e": -0.05, "Hirshfeld_spin": 0.01}, {"part": "NHMe", "count": 1, "distances_Å": {"Hf–N": 2.01}, "Hirshfeld_charge_e": -0.04, "Hirshfeld_spin": 0.07}, {"part": "NHMe", "count": 1, "distances_Å": {"Hf–N": 2.251}, "Hirshfeld_charge_e": 0.37, "Hirshfeld_spin": 0.91}], "angles_degrees": {"N–Hf–N": [99, 102, 103, 116, 117]}, "zero_point_energy_eV": 5.84, "atoms_Å": "Hf 0.000 0.000 0.000; C -0.310 0.158 2.914; N -0.830 0.732 1.669; H 0.224 0.900 3.529; H 0.415 -0.647 2.681; H -1.104 -0.301 3.525; H -1.504 1.467 1.841; C -1.547 1.877 -1.688; N -0.343 1.041 -1.684; H -2.230 1.614 -2.512; H -1.310 2.951 -1.757; H -2.109 1.730 -0.746; H 0.196 1.152 -2.533; C 2.533 -1.051 -1.087; N 1.839 -0.784 0.175; H 2.820 -2.111 -1.190; H 1.867 -0.814 -1.940; H 3.437 -0.433 -1.211; H 2.419 -0.987 0.979; C -0.823 -2.996 -1.142; N -1.254 -1.812 -0.458; H -0.987 -3.878 -0.493; H 0.238 -2.934 -1.417; H -1.445 -3.160 -2.043; H -2.245 -1.864 -0.217"}}], "run_times": ["ωB97X-D3(BJ) relaxations of a neutral species, with its vibrations, and its single points in four functionals and with spin–orbit coupling, and its ions at that structure, its Hartree–Fock orbitals and its dipole in small fields, in PySCF (25 atoms): 1,808 s on 16 vCPUs (AMD EPYC).", "search over the ions' shapes, conformers and spins, with the learned potential OrbMol-v2, 3 runs (6 to 25 atoms): 38 to 166 s each on 4 vCPUs (AMD EPYC).", "ωB97X-D3(BJ) relaxations of a cation, with its vibrations, and its single points in four functionals and with spin–orbit coupling, in PySCF (25 atoms): 1,897 s on 16 vCPUs (AMD EPYC).", "ωB97X-D3(BJ) relaxations of an anion, in PySCF (25 atoms): 1,136 s on 16 vCPUs (AMD EPYC).", "ωB97X-D3(BJ) relaxations of a neutral species, with its vibrations, and its single points in four functionals and with spin–orbit coupling, and its ions at that structure, its Hartree–Fock orbitals and its dipole in small fields, in PySCF (19 atoms): 1,381 s on 8 vCPUs (AMD EPYC).", "ωB97X-D3(BJ) relaxations of a cation, with its vibrations, and its single points in four functionals and with spin–orbit coupling, in PySCF (19 atoms): 1,083 s on 8 vCPUs (Intel Xeon).", "ωB97X-D3(BJ) relaxations of an anion, with its vibrations, and its single points in four functionals and with spin–orbit coupling, in PySCF (19 atoms): 2,798 s on 8 vCPUs (AMD EPYC).", "ωB97X-D3(BJ) relaxations of a neutral species, with its vibrations, and its single points in four functionals and with spin–orbit coupling, and its ions at that structure, its Hartree–Fock orbitals and its dipole in small fields, in PySCF (6 atoms): 126 s on 4 vCPUs (AMD EPYC).", "ωB97X-D3(BJ) relaxations of a cation, with its vibrations, and its single points in four functionals and with spin–orbit coupling, in PySCF (6 atoms): 101 s on 4 vCPUs (AMD EPYC).", "ωB97X-D3(BJ) relaxations of an anion, with its vibrations, and its single points in four functionals and with spin–orbit coupling, in PySCF (6 atoms): 78 s on 4 vCPUs (AMD EPYC)."]}